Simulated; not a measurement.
{"series": "Hf0.5Zr0.5O2 with n Ti on cation sites, in a cell of 32 formula units, as a (001) film at +2% strain", "what_changes": "the number n", "about": "These values are gathered from the members' own records, and the series may have further members that aren't given here. A pair of members is compared in the methods that have both. The methods disagree on it if two put it in opposite orders, each by more than any stated margin, and it's otherwise too close to tell if one is within that margin. Signs are counted likewise. A percentage is null where the mean size is within the margin. Agreement between methods doesn't show that they're right.", "quantities": [{"quantity": "the monoclinic (P2₁/c) phase's energy over that of the polar phase in the film's named orientation, in meV per formula unit"}, {"quantity": "the best-oriented polar phase's energy over that of the polar phase in the film's named orientation, in meV per formula unit"}, {"quantity": "the polar phase's gap, in eV", "methods_and_checks": ["DFT, from structures that the learned potential PET-MAD proposed. Each semilocal functional has its own relaxations, and any other method is a single point on those of r²SCAN+rVV10. A film is a bulk cell, strained from its own composition's stress-free polar phase. The gap counts a defect's level. The nearest checks against measurements follow. The HSE06 gap, against a film of Hf0.5Zr0.5O2: 6% too high on 1 value (mark 10%). This met our marks."], "agreement": {"margin": 0.03, "all methods": {"on_each_pair's_order": {"agree": 3, "disagree": 0}}, "PBEsol against r²SCAN+rVV10": {"on_each_pair's_order": {"agree": 3, "disagree": 0}, "mean_difference": -0.443, "mean_absolute_difference_as_percent_of_the_mean_size": 11.7}, "LDA against r²SCAN+rVV10": {"on_each_pair's_order": {"agree": 3, "disagree": 0}, "mean_difference": -0.457, "mean_absolute_difference_as_percent_of_the_mean_size": 12.0}, "HSE06 against r²SCAN+rVV10": {"on_each_pair's_order": {"agree": 3, "disagree": 0}, "mean_difference": 1.23, "mean_absolute_difference_as_percent_of_the_mean_size": 32.3}, "r²SCAN against r²SCAN+rVV10": {"on_each_pair's_order": {"agree": 1, "disagree": 0}, "mean_difference": 0.04, "mean_absolute_difference_as_percent_of_the_mean_size": 1.0}}}, {"quantity": "the barrier to uniform reversal across the cation planes, in meV per formula unit"}, {"quantity": "the barrier on the lowest free path found, in meV per formula unit"}, {"quantity": "the polarisation that reverses by the tetragonal structure, in μC/cm²", "methods_and_checks": ["DFT, from structures that the learned potential PET-MAD proposed. Each semilocal functional has its own relaxations, and any other method is a single point on those of r²SCAN+rVV10. A film is a bulk cell, strained from its own composition's stress-free polar phase. The nearest checks against measurements follow, for r²SCAN+rVV10. The polarisation by the tetragonal route, against spontaneous ones inferred from Y-doped HfO2 films: 12% off on 3 values (mark 20%). This met our marks. That polarisation, against √3 times the remanent one of (111) HfO2 films with Ce, Y or Zr: 2.1 times as large on 5 values (mark 20%); the changes are 46% off; 2 of 2 go the right way. This missed our marks. A remanent value counts only the part of a film that is polar and switches."], "agreement": {"margin": 0.3, "all methods": {"on_each_pair's_order": {"agree": 1, "disagree": 0}}, "r²SCAN against r²SCAN+rVV10": {"on_each_pair's_order": {"agree": 1, "disagree": 0}, "mean_difference": -3.25, "mean_absolute_difference_as_percent_of_the_mean_size": 7.3}, "PBEsol against r²SCAN+rVV10": {"on_each_pair's_order": {"agree": 1, "disagree": 0}, "mean_difference": 1.0, "mean_absolute_difference_as_percent_of_the_mean_size": 2.2}, "LDA against r²SCAN+rVV10": {"on_each_pair's_order": {"agree": 1, "disagree": 0}, "mean_difference": 5.2, "mean_absolute_difference_as_percent_of_the_mean_size": 11.7}}}, {"quantity": "the polarisation that reverses across the cation planes, in μC/cm²", "methods_and_checks": ["DFT, from structures that the learned potential PET-MAD proposed. Each semilocal functional has its own relaxations, and any other method is a single point on those of r²SCAN+rVV10. A film is a bulk cell, strained from its own composition's stress-free polar phase. The nearest checks against measurements follow, for r²SCAN+rVV10. The polarisation by the tetragonal route, against spontaneous ones inferred from Y-doped HfO2 films: 12% off on 3 values (mark 20%). This met our marks. That polarisation, against √3 times the remanent one of (111) HfO2 films with Ce, Y or Zr: 2.1 times as large on 5 values (mark 20%); the changes are 46% off; 2 of 2 go the right way. This missed our marks. A remanent value counts only the part of a film that is polar and switches."], "agreement": {"margin": 0.3, "all methods": {"on_each_pair's_order": {"agree": 3, "disagree": 0}}, "PBEsol against r²SCAN+rVV10": {"on_each_pair's_order": {"agree": 3, "disagree": 0}, "mean_difference": -0.967, "mean_absolute_difference_as_percent_of_the_mean_size": 1.3}, "LDA against r²SCAN+rVV10": {"on_each_pair's_order": {"agree": 3, "disagree": 0}, "mean_difference": -4.3, "mean_absolute_difference_as_percent_of_the_mean_size": 5.7}, "r²SCAN against r²SCAN+rVV10": {"on_each_pair's_order": {"agree": 1, "disagree": 0}, "mean_difference": 2.7, "mean_absolute_difference_as_percent_of_the_mean_size": 3.7}}}]}